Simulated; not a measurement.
{"formula": "NaAl(PO4)F", "space_group": "C2/c", "property": "electric field gradients and quadrupole couplings", "method": {"name": "r²SCAN", "program": "dft", "known_error": "In our tests on 74 crystals, 83 quadrupole couplings of various elements lay typically 10% from the measured ones, and within 25% four times in five, though small ones can be far off."}, "notes": ["The gradients are for atoms at rest. Vzz is the tensor's principal value of largest size. A coupling is the size of eQVzz/h, for the isotope's tabulated quadrupole moment Q (Stone, IAEA, INDC(NDS)-0833, 2021). A site's number counts its element's sites in the structure's order.", "The remaining notes are on the crystal's structure and ground state.", "The gap in r²SCAN is typically 20 to 30% too narrow, by our tests."], "caution": "Some of these results are doubtful; see the notes after them.", "structure": {"cell": {"a": 6.414, "b": 8.228, "c": 6.879, "beta": 115.46}, "sites": [["Na", "4e", 0, 0.332, 0.25], ["Al", "4a", 0, 0, 0], ["P", "4e", 0, 0.6828, 0.25], ["O", "8f", 0.0947, 0.2095, 0.6217], ["O", "8f", 0.1916, 0.43, 0.9027], ["F", "4e", 0, 0.07, 0.25]], "relaxed_in": "r²SCAN", "starting_structure": "a measured one from the Crystallography Open Database"}, "values": {"sites": {"Na": {"Vzz_1e21_V_per_m2": 1.57, "asymmetry": 0.33, "isotope": "23Na", "quadrupole_coupling_size_MHz": 3.94, "highest_NQR_line_MHz": 2.01}, "Al": {"Vzz_1e21_V_per_m2": 1.36, "asymmetry": 0.67, "Vzz_axis": "at 20° to its shortest bond (to F)", "isotope": "27Al", "quadrupole_coupling_size_MHz": 4.82, "highest_NQR_line_MHz": 1.35}, "P": {"Vzz_1e21_V_per_m2": -0.65, "asymmetry": 0.93}, "O1": {"Vzz_1e21_V_per_m2": 10.3, "asymmetry": 0.16, "isotope": "17O", "quadrupole_coupling_size_MHz": 6.35, "highest_NQR_line_MHz": 1.89}, "O2": {"Vzz_1e21_V_per_m2": 10.7, "asymmetry": 0.16, "isotope": "17O", "quadrupole_coupling_size_MHz": 6.65, "highest_NQR_line_MHz": 1.98}, "F": {"Vzz_1e21_V_per_m2": 10.3, "asymmetry": 0.32}}}, "ground_state": {"method": "r²SCAN", "program": "dft", "energy_above_hull_meV_per_atom": 0, "magnetic_order": "none"}, "notes_on_the_results": {"notes": ["By Löwdin's projections, Al's p orbital along the axis of Vzz holds 0.36 electrons, and the two across it 0.43 each on average. These counts move charge from anions to cations, so they compare only between sites with like neighbours, and to about 0.03 electron. In our tests an imbalance of under 0.2 electron followed the gradient poorly.", "Where the asymmetry is near 1, Vzz's sign and axis say little."]}, "run_times": {"this_property": ["r²SCAN single point with electric field gradients (16 atoms, 294 k-points): 6 s on 16 vCPUs (AMD EPYC).", "r²SCAN single point (16 atoms, 294 k-points): 9 s on 16 vCPUs (AMD EPYC).", "Together these used 4.0 vCPU-minutes."]}}